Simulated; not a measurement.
{"formula": "C12H10CdN2O8", "space_group": "P2/c", "property": "point defect", "of": {"defect": "O vacancy", "site": ["O", "4g", 0.253, 0.0512, 0.2042]}, "method": {"name": "HSE06 supercell at one k-point, with the atoms held where r²SCAN+rVV10 left them after a search in PBEsol, and corrected for its size", "program": "VASP 6.6.1, with our DFT code for the band gap and the permittivities, and pydefect 0.10.1 for the correction", "known_error": "Seven anion vacancies' levels were 0.5 eV from measured ones on average."}, "notes": ["VASP then ran HSE06 on one of the defect's structures and on the perfect cell, with the atoms held. Those are the states that were stable in r²SCAN or might become so, and the hybrid hasn't tested any other charge. The valence-band top is the perfect cell's highest level, moved by r²SCAN's step from its k-point to the true top, and the gap of 3.5 eV is HSE06's by our DFT code.", "The remaining notes are on the crystal's structure and ground state.", "The gap in r²SCAN+rVV10 is typically 20 to 30% too narrow, by our tests."], "caution": "Some of these results are doubtful; see the notes after them.", "values": {"host_band_gap_eV": 3.53, "stable_charges": [0], "transition_levels": []}, "structure": {"cell": {"a": 8.299, "b": 7.274, "c": 10.585, "beta": 93.49}, "sites": [["N", "4g", 0.3508, 0.131, 0.1302], ["H", "4g", 0.0816, 0.2535, 0.5337], ["H", "4g", 0.1197, 0.1005, 0.6403], ["H", "4g", 0.2014, 0.071, 0.9725], ["H", "4g", 0.3559, 0.3565, 0.5916], ["H", "4g", 0.3853, 0.2082, 0.8222], ["Cd", "2e", 0, 0.5786, 0.25], ["C", "4g", 0.2555, 0.3874, 0.3465], ["C", "4g", 0.3155, 0.1327, 0.0033], ["C", "4g", 0.4042, 0.2921, 0.3996], ["C", "4g", 0.4191, 0.2116, 0.9226], ["C", "4g", 0.4377, 0.2908, 0.5297], ["C", "4g", 0.488, 0.2137, 0.1806], ["O", "4g", 0.0405, 0.1951, 0.6095], ["O", "4g", 0.1315, 0.388, 0.41], ["O", "4g", 0.253, 0.0512, 0.2042], ["O", "4g", 0.2604, 0.4717, 0.2428]], "relaxed_in": "r²SCAN+rVV10", "starting_structure": "a measured one from the Crystallography Open Database"}, "ground_state": {"method": "r²SCAN+rVV10", "program": "our DFT code", "energy_above_hull_meV_per_atom": 294, "magnetic_order": "none"}, "notes_on_the_results": {"notes": ["Charges from +2 to −2 were calculated, in a supercell of 132 atoms whose images lie 11.0 Å apart. There, at one mean-value k-point, away from Γ, VASP relaxed nine defect structures with PBEsol, and then, with r²SCAN+rVV10, the best at each charge that the defect held. A relaxation stops, often at its first step in the second functional, once it is predicted to gain under 4 meV more in the first or 8 meV in the second, and that gain is counted. One that runs out of steps may have up to 50 meV left. The size correction (after Kumagai and Oba) uses a static permittivity of 4.0 to 4.6 by axis. Of three sites it is on the one that is lowest at a charge of 0, by 3.05 and 3.69 eV in PBEsol. Its other charges were started only there, and on another site its levels may differ. Of the four sites that O has, only three were calculated.", "The defect is neutral at every Fermi level, with no level found in the gap. No positive state was found to be stable in the gap. No negative state was found to be stable in the gap.", "Counting from the valence-band top, the study from r²SCAN+rVV10's energies, in the same gap, has no level in the gap.", "At a charge of 0, its nearest N (at first 1.30 Å away) moves about 0.05 Å inwards.", "HSE06 often makes so wide a gap too narrow, by a few tenths of an eV or, in the widest, by over 2 eV, so levels may lie further from one edge or both than is given, and one just inside the true gap may be missed.", "The remaining notes are on the crystal's structure and ground state.", "Its volume ends 6% smaller than in the measured structure from which it began. The calculation leaves out thermal and zero-point expansion."]}, "run_times": {"this_property": ["Our DFT code, r²SCAN single point, 2 runs (66 atoms): 14 s (18 k-points) and 15 s (75 k-points) on 16 vCPUs (AMD EPYC).", "Our DFT code, r²SCAN single point with band energies, 4 runs (66 atoms): from 11 s (18 k-points, bands at 10 k-points) to 20 s (18 k-points, bands at 46 k-points) on 16 vCPUs, summing to 62 s.", "Our DFT code, HSE06 single point with band energies (66 atoms, 18 k-points, bands at 3 k-points): 5.5 min on 32 vCPUs (Intel Xeon).", "Our DFT code, r²SCAN DFPT Γ-point phonons, permittivity and Born charges with their ground state (66 atoms, 24 k-points, further k-points of its own for the field's response): 4.6 min on 16 vCPUs (Intel Xeon).", "pydefect, finite-size charge corrections, 6 runs: 2 to 3 s each on 4 vCPUs (AMD EPYC), summing to 16 s.", "Its runs, timed or not, include those on the perfect crystal, and the semilocal search for the defect's structures."]}}